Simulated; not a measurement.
{"formula": "Y2Zn6In", "space_group": "P-3m1", "property": "orbital make-up of the electronic states", "method": {"name": "r²SCAN, with Löwdin's projections of the states", "program": "our DFT code", "known_error": "In our tests on 61 crystals, our DFT code and VASP agreed within 0.05 eV on a centre and 1 point on a share nine times in ten, but another choice of orbitals often changes a share by 10 to 60% of itself, and typically moves a centre by 0.1 eV, or by 0.3 for an early metal's d and 0.7 for a metal's p."}, "notes": ["Our DFT code projects the states on free atoms' orbitals, made orthogonal by Löwdin's method, and our own script averages over energy, so counts and shares are approximate.", "A shell's centre is the mean energy of the middle 80% of its filled states, over all its element's atoms, and its marks are the means around their 10% and 90% points. Its count includes its share of the bonds, so a formally empty shell has one too.", "In our tests against measurement (in arXiv:1505.05245 and arXiv:2007.11150), r²SCAN put the d states of Zn and Cd 1.6 to 3.2 eV too high.", "Energies are from the Fermi level, and states are counted down to −17 eV. A shell may have gaps between its marks, so its centre is a mean and needn't be a level. Weight in a distant band can pull a mark far out, and the centre too.", "Densities of states are of both spins, and are converged to about 5%, except beside narrow peaks and in dips. Those at the Fermi level are averaged over about 0.1 eV, so beside a steep edge they take in its tail.", "The rest of the states lies in shells that aren't named, such as most elements' outer s, or in no orbital, as between the atoms. Most metals' empty p shells aren't projected on, so their neighbours' counts and shares take in part of that weight.", "The d shell of Y is wide enough to take in part of the neighbours' states, so its weight in the filled states and at the Fermi level can be too high.", "These states are calculated without spin–orbit coupling, which would split In 5p."], "structure": {"cell": {"a": 5.761, "c": 5.831}, "sites": [["Y", "2d", "1/3", "2/3", 0.1509], ["Zn", "6i", 0.1836, 0.8164, 0.6512], ["In", "1a", 0, 0, 0]], "relaxed_in": "r²SCAN", "starting_structure": "a calculated one from the Alexandria database"}, "values": {"filled_shells": {"Y 4d": {"electrons_per_atom": 2.6, "centre_eV": -2.02, "lower_mark_eV": -6.3, "upper_mark_eV": -0.2}, "Zn 3d": {"electrons_per_atom": 10.0, "centre_eV": -7.55, "lower_mark_eV": -8.0, "upper_mark_eV": -7.1}, "In 5s": {"electrons_per_atom": 1.3, "centre_eV": -6.3, "lower_mark_eV": -8.7, "upper_mark_eV": -2.3}, "In 5p": {"electrons_per_atom": 3.2, "centre_eV": -2.91, "lower_mark_eV": -6.6, "upper_mark_eV": -0.8}}, "states_at_the_fermi_level_per_eV_per_atom": 0.6, "mean_states_per_eV_per_atom_in_ranges_from_the_fermi_level": {"−1.5 to 0 eV": 0.45, "−0.3 to 0 eV": 0.56, "0 to 0.3 eV": 0.59, "0 to 1.5 eV": 0.37}, "shares_at_the_fermi_level_percent": {"Y 4d": 56, "In 5p": 5, "Zn 3d": 1, "In 5s": 1, "the rest": 37}, "states_at_the_fermi_level_per_eV_per_atom_of_its_element": {"Y 4d": 1.5, "Zn 3d": 0.011, "In 5s": 0.035, "In 5p": 0.3}}, "ground_state": {"method": "r²SCAN", "program": "our DFT code", "energy_above_hull_meV_per_atom": 79, "magnetic_order": "none"}, "notes_on_the_results": {"notes": ["Within 1.5 eV of the Fermi level the density of states, per eV and atom and averaged over about 0.1 eV, is highest (0.61) at +0.05 eV. It stays above half of that from −2.88 to +0.97 eV, which reaches beyond those 1.5 eV. Within 1.5 eV of the Fermi level it is lowest (0.13) at +1.35 eV."]}, "run_times": {"this_property": ["Our DFT code, r²SCAN single point with density of states (9 atoms, 294 k-points, 1,859-point k-mesh for the density of states): 16 s on 16 vCPUs (AMD EPYC)."]}}